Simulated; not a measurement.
{"material": "amorphous Mg₁O₀.₆₁N₀.₂₆ on GaN", "family": "amorphous insulators on GaN and silicon carbide", "design": {"channel": "GaN", "host": "Mg", "guest": null, "share": 0.1, "nitrogen": 0.3}, "what": "one cell of amorphous Mg₁O₀.₆₁N₀.₂₆", "formula": "Mg75N20O45", "method": "Quenched from the melt with the learned potential PET-MAD, which also gave the vibrations, and relaxed with its cell in r²SCAN (our DFT code). The gap with vibrations is from one snapshot, so its difference from the gap at rest is noisy. A gap is at Γ. It passes over one filled level for every 20 anions, and up to as many empty ones that are spread over fewer than ten atoms. The optical permittivity is from r²SCAN in VASP.", "check_against_measurements": {"summary": "Barriers for holes were compared with 18 photoemission values from three groups, mostly of simple oxides on GaN. A change of insulator within one group's values was 0.63 eV off, against 1.03 eV for predicting no change, but among the metal oxides alone it was hardly better than predicting no change. Barriers for electrons failed the same check (1.6 eV off, no better than no change), and oxynitrides, the interface's own dipole and the other properties are unchecked.", "properties": {"barrier for holes": {"bar": "missed, with an error in a change of 0.63 eV, where 0.5 was allowed and predicting no change gives 1.03", "least_change_taken_as_resolved": "0.65 eV"}}, "failed": {"barrier for electrons": "an error in a change of 1.63 eV, against a bar of 0.50 and 1.60 for predicting no change"}}, "known_limit": "Against 12 measured cases on GaN and SiC, ten of this method's conduction edges were within about 0.8 eV, as often high as low. MgO's was about 3 eV too low, and that of an oxide of Al and Ti 1.5 eV too high. So a change in the barrier for electrons between insulators was no better than predicting none.", "caveats": ["By our own rule, a cell is partly crystallised if its cations' strongest Bragg peak is over half a perfect crystal's. Glassy ones have 0.15 to 0.4 of it, and some lie between.", "The hybrid's gaps of these glasses can miss those of real films by about 2 eV either way. Silica's is 9.9 eV against a measured 8.9 (Afanas'ev and Stesmans, 2000), and MgO's barriers on GaN are 2.3 eV for holes and 0.1 for electrons, against a measured 1.2 and 2.8 (Supardan and colleagues, 2019)."], "quench_ps": 13.8, "partly_crystallised": false, "density_g_cm3": 2.666, "optical_permittivity_zz": 3.704, "gap_ev": {"r2scan": 1.464, "hse06": 2.149, "dielectric_dependent_pbe0": 3.003, "dielectric_dependent_pbe0_with_vibrations": 2.777}, "cations": {"Mg": {"anions_around": 4.067, "median_bond_angstrom": 2.046}}, "largest_force_left_ev_angstrom": 0.033, "structure_from_learned_potential": {"lattice_angstrom": [[12.07, 0.0, 0.0], [0.0, 12.07, 0.0], [0.0, 0.0, 12.07]], "sites_fractional": [["Mg", 0.0909, 0.829, 0.4771], ["Mg", 0.6261, 0.1904, 0.7592], ["O", 0.8168, 0.1668, 0.1511], ["Mg", 0.1747, 0.1937, 0.9146], ["O", 0.1183, 0.9084, 0.9447], ["Mg", 0.6887, 0.724, 0.887], ["Mg", 0.5132, 0.0289, 0.6473], ["O", 0.9547, 0.9884, 0.7962], ["O", 0.2908, 0.6522, 0.2797], ["Mg", 0.6284, 0.494, 0.3132], ["O", 0.5512, 0.5192, 0.9961], ["O", 0.9466, 0.3497, 0.092], ["O", 0.4375, 0.9344, 0.3841], ["Mg", 0.4639, 0.2484, 0.5191], ["O", 0.7348, 0.8391, 0.7806], ["N", 0.7121, 0.8751, 0.2506], ["Mg", 0.7832, 0.8579, 0.0926], ["Mg", 0.3061, 0.1803, 0.6976], ["Mg", 0.0911, 0.3771, 0.4141], ["Mg", 0.4991, 0.0851, 0.3319], ["O", 0.1019, 0.657, 0.4826], ["O", 0.951, 0.3289, 0.7979], ["Mg", 0.891, 0.7028, 0.5237], ["Mg", 0.9696, 0.988, 0.9701], ["O", 0.0261, 0.1408, 0.9831], ["O", 0.1128, 0.8899, 0.3247], ["O", 0.7374, 0.9947, 0.5912], ["O", 0.6706, 0.377, 0.2143], ["Mg", 0.0186, 0.6383, 0.3097], ["Mg", 0.6552, 0.6501, 0.4971], ["N", 0.88, 0.5463, 0.5979], ["Mg", 0.6983, 0.9896, 0.8546], ["Mg", 0.4951, 0.87, 0.8296], ["Mg", 0.8445, 0.9225, 0.483], ["Mg", 0.393, 0.918, 0.2263], ["Mg", 0.227, 0.7976, 0.8807], ["N", 0.5406, 0.3851, 0.429], ["N", 0.1822, 0.3694, 0.8959], ["N", 0.6581, 0.3665, 0.7458], ["Mg", 0.8513, 0.4745, 0.4325], ["Mg", 0.2239, 0.2156, 0.3608], ["N", 0.9094, 0.0247, 0.3626], ["Mg", 0.6644, 0.8509, 0.6367], ["Mg", 0.4963, 0.4233, 0.7158], ["O", 0.0053, 0.5507, 0.9612], ["Mg", 0.2079, 0.7008, 0.629], ["Mg", 0.4619, 0.6491, 0.6805], ["Mg", 0.0308, 0.7881, 0.0264], ["N", 0.3019, 0.144, 0.0055], ["N", 0.6517, 0.1159, 0.3581], ["Mg", 0.5902, 0.6633, 0.0849], ["O", 0.3758, 0.3197, 0.6392], ["O", 0.2738, 0.8757, 0.1352], ["Mg", 0.976, 0.1924, 0.1351], ["Mg", 0.4092, 0.7813, 0.4993], ["Mg", 0.7895, 0.3269, 0.122], ["Mg", 0.2436, 0.5992, 0.4236], ["N", 0.6994, 0.9797, 0.0171], ["O", 0.5311, 0.5673, 0.2102], ["O", 0.7223, 0.319, 0.9784], ["Mg", 0.1105, 0.3325, 0.7481], ["N", 0.5905, 0.5539, 0.6154], ["Mg", 0.0032, 0.6132, 0.8122], ["Mg", 0.0945, 0.1665, 0.587], ["Mg", 0.9532, 0.885, 0.2671], ["Mg", 0.8498, 0.0623, 0.6851], ["Mg", 0.9647, 0.1612, 0.829], ["Mg", 0.2955, 0.4905, 0.2249], ["O", 0.953, 0.8395, 0.5889], ["O", 0.5263, 0.7371, 0.9246], ["N", 0.1467, 0.1494, 0.7502], ["Mg", 0.5367, 0.4244, 0.1235], ["Mg", 0.7433, 0.1429, 0.0037], ["Mg", 0.4235, 0.0616, 0.9229], ["Mg", 0.3227, 0.9025, 0.6655], ["Mg", 0.8604, 0.6213, 0.9747], ["O", 0.3552, 0.9066, 0.9169], ["Mg", 0.4349, 0.599, 0.9231], ["Mg", 0.0716, 0.051, 0.3484], ["N", 0.1011, 0.3651, 0.5805], ["O", 0.471, 0.0477, 0.1748], ["Mg", 0.7021, 0.1315, 0.5111], ["Mg", 0.0184, 0.3909, 0.9532], ["N", 0.7846, 0.1388, 0.8219], ["N", 0.389, 0.3507, 0.164], ["N", 0.3387, 0.6043, 0.5574], ["O", 0.1705, 0.454, 0.1362], ["O", 0.1325, 0.5844, 0.7231], ["O", 0.7318, 0.7906, 0.4959], ["Mg", 0.6589, 0.3767, 0.5625], ["N", 0.2737, 0.6563, 0.9625], ["O", 0.7433, 0.5844, 0.3745], ["Mg", 0.6736, 0.2794, 0.344], ["O", 0.1939, 0.8371, 0.7318], ["Mg", 0.2384, 0.9855, 0.0248], ["Mg", 0.9094, 0.1903, 0.4134], ["O", 0.5774, 0.1751, 0.6017], ["Mg", 0.4522, 0.6866, 0.2706], ["Mg", 0.0467, 0.5327, 0.591], ["O", 0.1749, 0.0979, 0.4623], ["O", 0.9403, 0.8962, 0.1025], ["Mg", 0.1417, 0.5862, 0.052], ["O", 0.9215, 0.7522, 0.3633], ["Mg", 0.1149, 0.9749, 0.7816], ["O", 0.7586, 0.5746, 0.8562], ["O", 0.2575, 0.8457, 0.5205], ["Mg", 0.6036, 0.8698, 0.38], ["Mg", 0.3966, 0.1842, 0.1326], ["N", 0.0649, 0.2386, 0.2997], ["Mg", 0.417, 0.3413, 0.3274], ["O", 0.9343, 0.1637, 0.5885], ["N", 0.4842, 0.8327, 0.656], ["O", 0.9931, 0.4828, 0.3386], ["O", 0.3824, 0.1895, 0.3814], ["Mg", 0.7691, 0.734, 0.3167], ["Mg", 0.1904, 0.7815, 0.2287], ["N", 0.7959, 0.3145, 0.471], ["O", 0.744, 0.7052, 0.0463], ["Mg", 0.7397, 0.5314, 0.7016], ["Mg", 0.7704, 0.0473, 0.2617], ["Mg", 0.2423, 0.5246, 0.8376], ["O", 0.4004, 0.5331, 0.7848], ["Mg", 0.9013, 0.8388, 0.7567], ["O", 0.527, 0.7131, 0.4103], ["O", 0.4881, 0.7985, 0.156], ["Mg", 0.9107, 0.3291, 0.6124], ["O", 0.3578, 0.0533, 0.6137], ["Mg", 0.2666, 0.3518, 0.0423], ["Mg", 0.6579, 0.4499, 0.904], ["Mg", 0.7933, 0.3039, 0.8333], ["Mg", 0.2703, 0.4262, 0.5722], ["Mg", 0.4747, 0.5278, 0.4944], ["Mg", 0.5929, 0.9392, 0.135], ["O", 0.2609, 0.4216, 0.3878], ["N", 0.5398, 0.0432, 0.8097], ["O", 0.9448, 0.7458, 0.8848], ["Mg", 0.3032, 0.001, 0.4686], ["Mg", 0.3788, 0.7876, 0.0336], ["O", 0.0717, 0.6939, 0.1593], ["Mg", 0.041, 0.3936, 0.2084]]}, "structure_after_r2scan": {"lattice_angstrom": [[12.315, -0.196, 0.434], [-0.196, 11.493, 0.176], [0.434, 0.176, 12.443]], "sites_fractional": [["Mg", 0.0988, 0.8308, 0.4824], ["Mg", 0.635, 0.1955, 0.7577], ["O", 0.8027, 0.1559, 0.1458], ["Mg", 0.1658, 0.195, 0.9133], ["O", 0.1173, 0.8922, 0.9456], ["Mg", 0.6894, 0.7381, 0.893], ["Mg", 0.5143, 0.0355, 0.6527], ["O", 0.9534, 0.9888, 0.7837], ["O", 0.3016, 0.6579, 0.2824], ["Mg", 0.6255, 0.4907, 0.309], ["O", 0.5425, 0.5133, 0.9991], ["O", 0.9515, 0.3437, 0.1017], ["O", 0.4238, 0.9318, 0.3706], ["Mg", 0.4593, 0.2332, 0.5212], ["O", 0.7287, 0.8405, 0.7682], ["N", 0.7047, 0.8719, 0.2436], ["Mg", 0.7851, 0.8403, 0.1001], ["Mg", 0.297, 0.1888, 0.6931], ["Mg", 0.0901, 0.3888, 0.4229], ["Mg", 0.4921, 0.0902, 0.3204], ["O", 0.1096, 0.653, 0.4896], ["O", 0.9561, 0.3396, 0.8278], ["Mg", 0.8844, 0.6945, 0.5186], ["Mg", 0.9462, 0.9514, 0.9552], ["O", 0.0151, 0.1176, 0.9773], ["O", 0.1157, 0.8914, 0.3296], ["O", 0.7479, 0.0003, 0.5918], ["O", 0.6659, 0.3675, 0.2131], ["Mg", 0.0201, 0.6364, 0.3091], ["Mg", 0.6453, 0.6495, 0.4898], ["N", 0.8729, 0.5244, 0.5831], ["Mg", 0.6977, 0.9896, 0.8475], ["Mg", 0.4928, 0.8704, 0.8239], ["Mg", 0.8521, 0.924, 0.4864], ["Mg", 0.3978, 0.9187, 0.2164], ["Mg", 0.2413, 0.8015, 0.8851], ["N", 0.5388, 0.3734, 0.4237], ["N", 0.1779, 0.3754, 0.9059], ["N", 0.6567, 0.371, 0.7565], ["Mg", 0.8427, 0.4702, 0.421], ["Mg", 0.2238, 0.2282, 0.3746], ["N", 0.9087, 0.0253, 0.3551], ["Mg", 0.6644, 0.8515, 0.6312], ["Mg", 0.5006, 0.4217, 0.7212], ["O", 0.0167, 0.5872, 0.9754], ["Mg", 0.2122, 0.6971, 0.6245], ["Mg", 0.4595, 0.65, 0.6698], ["Mg", 0.0332, 0.7669, 0.0445], ["N", 0.2946, 0.1518, 0.0021], ["N", 0.6372, 0.0886, 0.3722], ["Mg", 0.5855, 0.6594, 0.0832], ["O", 0.3771, 0.3301, 0.6326], ["O", 0.2802, 0.8831, 0.1323], ["Mg", 0.9584, 0.171, 0.117], ["Mg", 0.4084, 0.7868, 0.4925], ["Mg", 0.7891, 0.3265, 0.1211], ["Mg", 0.2507, 0.5995, 0.424], ["N", 0.7227, 0.9586, 0.0003], ["O", 0.5294, 0.5622, 0.214], ["O", 0.731, 0.326, 0.9816], ["Mg", 0.1033, 0.3513, 0.7574], ["N", 0.5843, 0.5441, 0.6085], ["Mg", 0.0568, 0.6719, 0.8326], ["Mg", 0.0911, 0.1797, 0.594], ["Mg", 0.9636, 0.8847, 0.2669], ["Mg", 0.8533, 0.0722, 0.6815], ["Mg", 0.9599, 0.1602, 0.8352], ["Mg", 0.2972, 0.4866, 0.2266], ["O", 0.9548, 0.8334, 0.5826], ["O", 0.5271, 0.7441, 0.927], ["N", 0.1433, 0.1533, 0.7531], ["Mg", 0.5362, 0.4167, 0.1284], ["Mg", 0.749, 0.1369, 0.997], ["Mg", 0.4159, 0.0729, 0.9108], ["Mg", 0.3211, 0.9059, 0.6631], ["Mg", 0.8584, 0.6254, 0.949], ["O", 0.3551, 0.9123, 0.9138], ["Mg", 0.4394, 0.5974, 0.9207], ["Mg", 0.073, 0.0574, 0.3598], ["N", 0.1025, 0.3705, 0.5868], ["O", 0.4839, 0.0561, 0.1663], ["Mg", 0.7038, 0.1321, 0.5082], ["Mg", 0.0187, 0.4067, 0.9623], ["N", 0.7864, 0.1458, 0.8158], ["N", 0.3853, 0.3423, 0.1708], ["N", 0.3409, 0.6046, 0.5532], ["O", 0.1757, 0.4459, 0.145], ["O", 0.1331, 0.5775, 0.7289], ["O", 0.7414, 0.7834, 0.5019], ["Mg", 0.6497, 0.3662, 0.557], ["N", 0.2816, 0.6544, 0.9617], ["O", 0.7356, 0.5796, 0.3724], ["Mg", 0.667, 0.2676, 0.3441], ["O", 0.1929, 0.8243, 0.7419], ["Mg", 0.2276, 0.9839, 0.024], ["Mg", 0.9154, 0.1941, 0.4109], ["O", 0.5844, 0.191, 0.6036], ["Mg", 0.4638, 0.6929, 0.2757], ["Mg", 0.0372, 0.5352, 0.6057], ["O", 0.1695, 0.0954, 0.4764], ["O", 0.9397, 0.878, 0.1089], ["Mg", 0.1559, 0.5831, 0.0605], ["O", 0.9188, 0.7458, 0.3608], ["Mg", 0.1096, 0.9708, 0.7863], ["O", 0.7525, 0.5835, 0.8444], ["O", 0.2581, 0.8509, 0.5298], ["Mg", 0.5981, 0.8985, 0.3714], ["Mg", 0.3928, 0.1792, 0.122], ["N", 0.0705, 0.2408, 0.3242], ["Mg", 0.4176, 0.3383, 0.3288], ["O", 0.9368, 0.1739, 0.5787], ["N", 0.4816, 0.8391, 0.6535], ["O", 0.9892, 0.4767, 0.3395], ["O", 0.3747, 0.1796, 0.3903], ["Mg", 0.7666, 0.7419, 0.3269], ["Mg", 0.1997, 0.7845, 0.2354], ["N", 0.785, 0.3011, 0.4615], ["O", 0.7414, 0.6899, 0.0407], ["Mg", 0.7313, 0.5307, 0.696], ["Mg", 0.7697, 0.0394, 0.2688], ["Mg", 0.2507, 0.5252, 0.8425], ["O", 0.4052, 0.536, 0.7858], ["Mg", 0.891, 0.8378, 0.741], ["O", 0.5341, 0.728, 0.4081], ["O", 0.49, 0.799, 0.1468], ["Mg", 0.8937, 0.3375, 0.5938], ["O", 0.3674, 0.0679, 0.6089], ["Mg", 0.2634, 0.343, 0.0457], ["Mg", 0.6546, 0.4521, 0.9067], ["Mg", 0.7983, 0.3173, 0.8347], ["Mg", 0.2637, 0.4315, 0.5785], ["Mg", 0.4688, 0.5043, 0.5048], ["Mg", 0.6041, 0.939, 0.1228], ["O", 0.2634, 0.4188, 0.3893], ["N", 0.5432, 0.0465, 0.8096], ["O", 0.935, 0.766, 0.8756], ["Mg", 0.3068, 0.0159, 0.4673], ["Mg", 0.3842, 0.7905, 0.0318], ["O", 0.0904, 0.6903, 0.171], ["Mg", 0.0428, 0.377, 0.2183]]}, "run_times": ["r²SCAN and HSE06 on the channel's crystal in our DFT code (4 atoms): 11 s on 16 vCPUs (Intel Xeon).", "melt, quench and vibrations of the glass with PET-MAD, 6 runs (140 atoms): 3,152 to 3,461 s each on 4 vCPUs (AMD EPYC).", "r²SCAN relaxation of the glass in our DFT code, 6 runs (140 atoms): 93 to 361 s each on 16 vCPUs (AMD EPYC).", "levels of the glass in our DFT code, once with HSE06 and twice with dielectric-dependent PBE0, 6 runs (140 atoms): 344 to 725 s each on 16 vCPUs (AMD EPYC, Intel Xeon).", "melt and quench of the insulator on the channel with PET-MAD, 10 runs (322 atoms): 1,513 to 9,881 s each on 16 vCPUs (AMD EPYC).", "r²SCAN relaxation of the stack in our DFT code, 10 runs (412 atoms): 320 to 718 s each on 16 vCPUs (AMD EPYC, Intel Xeon)."]}